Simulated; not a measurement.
{"formula": "BaLa2PtO5", "space_group": "P4/mbm", "property": "core-level binding energy in X-ray photoemission", "of": {"line": "Pt 4f7/2"}, "method": {"name": "HSE06 without the valence electrons' spin–orbit coupling, with a core electron taken out of one atom in a supercell of 36 atoms, and the valence electrons relaxed (ΔSCF)", "program": "dft", "known_error": "In our tests without moments, this calculation in HSE06 put 15 measured lines of elements past Ti too low by 0.4 to 2.8 eV, so only differences between one element's crystals should be set against measurements."}, "notes": ["The hole leaves the supercell charged. The DFT code adds 0.48 eV for its periodic images, with the electrons' permittivity of 5.2 to 5.5 that it gives in r²SCAN.", "Counted from the valence band's top, an energy tells as much of that top as of the atom's charge, and a spectrum that is counted from the Fermi level would lie higher.", "The energies are the calculation's own, with no measured line to set their scale. In the supercell, the DFT code's search for a lower state of the electrons was off. Satellites, vibrations and surfaces are left out.", "The remaining notes are on the crystal's structure and ground state.", "In our tests on compounds of Rh, Ir, Pd, Pt or Au with oxygen or a halogen, the gap in r²SCAN was typically 30 to 50% narrower than HSE06's, which may itself be too wide.", "With spin–orbit coupling a gap in r²SCAN is usually too narrow, so it needn't be nearer the real one than the gap without."], "values": {"binding_energy_from_the_valence_band_top_eV": 70.63, "counted_from": "the valence band's top"}, "structure": {"cell": {"a": 6.908, "c": 5.945}, "sites": [["Ba", "2a", 0, 0, 0], ["La", "4h", 0.1753, 0.6753, 0.5], ["Pt", "2d", 0, 0.5, 0], ["O", "2b", 0, 0, 0.5], ["O", "8k", 0.3586, 0.8586, 0.2464]], "relaxed_in": "r²SCAN", "starting_structure": "a measured one from the Crystallography Open Database"}, "ground_state": {"method": "r²SCAN", "program": "dft", "energy_above_hull_meV_per_atom": 0, "magnetic_order": "none"}, "notes_on_the_results": {"notes": ["The same calculation in plain r²SCAN gives 72.21 eV. Part of that difference is the core's own, and alike in all of the element's crystals."]}, "run_times": {"this_property": ["HSE06 single point (18 atoms, 16 k-points): 15 s on 16 vCPUs (AMD EPYC).", "r²SCAN DFPT permittivity and Born charges with their ground state (18 atoms, 72 k-points, further k-points of its own for the field's response): 16 s on 16 vCPUs (AMD EPYC).", "pydefect, image-charge correction: 2 s on 4 vCPUs (AMD EPYC).", "HSE06 ΔSCF core-level binding energy from a ground state and a spin-polarised core-hole run (36 atoms, 2×2×2 k-mesh): 11 min on 16 vCPUs (AMD EPYC).", "r²SCAN single point (18 atoms, 16 k-points): 10 s on 4 vCPUs (AMD EPYC).", "r²SCAN ΔSCF core-level binding energy from a ground state and a spin-polarised core-hole run (36 atoms, 2×2×2 k-mesh): 31 s on 16 vCPUs (AMD EPYC).", "Together these used 3.2 vCPU-hours."]}}